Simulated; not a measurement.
{"film": "amorphous In–Ga–Zn oxide (In:Ga:Zn = 10:1:1)", "defect": "one added F", "series": "Added F atoms in amorphous In–Ga–Zn oxide (In:Ga:Zn = 10:1:1), from site to site", "method": "Plane-wave PAW DFT in our DFT code, at the one k-point (¼, ¼, ¼) and at the film's own fixed lattice. r²SCAN found the structures, with the middle of a smooth cutoff at 330 eV in the searches and then at 540 eV. HSE06, DD-PBE0 and HISS are single points at those structures, at 510 eV. DD-PBE0 has 1/ε∞ = 0.25 of exact exchange, by the film's calculated ε∞, and HISS is a double range-separated hybrid. An even number of electrons was relaxed without spin, and then tested for a lower magnetic state in r²SCAN, but not in the hybrids. \"HSE06, relaxed\" is no single point, but has each structure converged again in HSE06. At each charge DFT relaxed starting structures about the site. Where a first round of those gave a form of the wanted sort, with an even number of electrons, a learned potential proposed more. The lowest form of that sort was taken, which needn't be the lowest in the cell. Where hops were searched, it then settled, step by step, into any lower minimum that it reaches with its charge kept, either over less than 0.2 eV or, if that minimum is no hop away, by a way no higher than its lowest hop. The film wasn't annealed about it. Only the ion F⁻ was searched, between the film's atoms or in the place of an O that it pushes out. The first starts lay within about 3.5 Å of the chosen O, and were followed wherever they relaxed to. A formation energy has the Fermi level at the same method's conduction edge, counts F from ½F₂ at rest, and has Kumagai and Oba's correction for a charge's images. The edges are from a 2×2×2 mesh through Γ. Electrons that spread over more than a quarter of the atoms are the band's, and give no value. Atoms' charges and spins, lengths and harmonic wavenumbers are r²SCAN's, the last with all but the defect's own atoms held. A free energy adds the ideal gases, those atoms' modes and an O₂'s spin states, less the chosen O's three modes for each O of the film that those atoms include or replace, and no other change in the film's vibrations or edges. To see whether the glass itself had relaxed, each of r²SCAN's forms was undone and relaxed, which can miss a gain. A form one hop away wasn't, and may include one. It's the end of a hop that was recorded, and others may end lower. In, Ga and Zn count as bonded to O, F or N within 2.65, 2.35 and 2.5 Å, and to Cl within 0.35 more. Two anions are bonded within 2.1 Å, or 2.3 with Cl. A metal's count of O leaves out an added O₂. Its bond to O is broken or made if it passes that length by 0.15 Å on both sides. Coordinates are in Å from the middle of the defect's anions, or from the O that has most of a lone hole, as are a form's distances to the chosen site and to other forms. The film's change leaves out any atom that is added or taken out, with its bonds.", "film's_making": "The film is modelled by 7 cubic, periodic and stoichiometric cells of 177 atoms, with no surface and no hydrogen of their own. A learned potential cooled each from a melt, at 30 K/ps from 1,900 to 700 K, at no pressure. Most compositions were cooled more slowly, but those like this one then tend to crystallise. 1 more of this film's cells was dropped for beginning to crystallise. r²SCAN relaxed the cells to zero pressure, though a cube keeps a shear stress of about 1 GPa, and aged them: it put a vacancy (neutral, and +2) or a proton at each O, or a hydride beside each metal atom, relaxed, undid that and relaxed again, and kept any form that was over 0.04 eV lower with no O–O or metal–metal bond. A wider search can still find lower ones. A sputtered or ALD film isn't made so, and its structure may differ.", "known_errors": "At 30 sites of ten such defects in three compositions, r²SCAN's search was repeated with up to twice the starts and other random shakes. Of their 55 forms, 51 kept their energy within 0.05 eV. The other four differed by 0.3 to 0.5 eV (20 to 35% of r²SCAN's mean gap), two each way, so a search can miss a lower form. In cells four times as large, relaxed again in r²SCAN at the lower cutoff and with no new search, 55 formation energies moved by 0.13 eV, and 39 levels by 0.12 (root mean squares; both about 9% of that gap). Those of charged added O, of two holes and of two trapped electrons moved by up to 0.5. At the same structures, 16 r²SCAN levels differed in VASP by 0.04 eV, and 47 formation energies by 0.08 (root mean squares; 3 and 6% of that gap).", "lab_check": "No energy or level of this defect in an amorphous film was compared with a measurement, so those and their trends with composition are unchecked. In crystals, the enthalpies of making ZnF₂ and GaF₃ from their metals' oxides and F₂, with O₂ given off, were compared with measured ones, at 298 K and with r²SCAN's harmonic modes. HSE06's were 2.5% off (0.05 eV for each F; a root mean square), within our bar of 0.2 eV, r²SCAN's and DD-PBE0's 3%, and HISS's 6%. HSE06's gap of amorphous InGaZnO₄ is 21% under measured ones, and DD-PBE0's and HISS's are 8 to 9% over.", "cell": {"atoms": "In60 Ga6 Zn6 O105", "side_Å": 13.35, "film's_density_g/cm³": 6.57}, "site": "cell 5, site 167, an O that was chosen at random, apart from its cell's others", "cell's_gap_eV": {"r²SCAN": 0.99, "HSE06": 2.01, "DD-PBE0": 2.7, "HISS": 2.91, "HSE06, relaxed": 2.12}, "calculated_static_permittivity_in_the_correction": 14.6, "charges": [{"charge": "−1", "starting_structures": "45", "it_is": "a fluoride ion", "its_anions": [{"atom": "F", "its_metals_(and_how_many_O_each_has)": "In at 2.24 Å (5 O), Zn at 2.42 Å (4 O), In at 2.50 Å (5 O), In at 2.64 Å (5 O)", "Bader_charge_e": -0.82}], "from_the_chosen_site_Å": 5.12, "film's_change": {"furthest_move": "In by 0.61 Å", "move_over_0.5_Å": "1 In", "bonds_broken": "1 In–O and 1 Zn–O", "bonds_made": "2 In–O"}, "atoms_within_3.5_Å_xyz": "F 0.00 0.00 0.00; In -0.27 0.28 2.20; Zn -1.94 -1.43 -0.26; In -2.03 1.47 0.02; O -2.23 -0.30 1.30; O -2.03 0.03 -1.66; In 1.62 -0.36 -2.06; O 1.74 0.72 2.00; Ga 2.74 0.30 0.50; O 2.51 -1.39 -0.24; O 2.36 1.35 -1.03; O -0.93 -2.84 0.60; O -1.15 2.23 1.82; O 0.53 -2.29 -2.18; O -1.12 2.79 -1.21; In 1.07 -3.18 -0.27; O 0.16 0.16 -3.48", "its_own_atoms'_wavenumbers_cm⁻¹": [284, 274, 157], "formation_energy_eV": {"r²SCAN": -3.19, "HSE06": -3.12, "DD-PBE0": -3.45, "HISS": -3.86, "HSE06, relaxed": -3.17}, "of_which_the_images'_correction_in_r²SCAN_eV": 0.05, "to_add_for_a_free_energy_eV": {"against": "1 bar of F₂", "100 °C": 0.31, "250 °C": 0.42}}], "note_on_the_runs": "A run of rough relaxations has up to four, with the time of all and the steps of the longest.", "run_times": ["rough r²SCAN relaxations of a search, in our DFT code, 13 runs (177 to 178 atoms): 121 to 1,634 s each on 4 vCPUs (AMD EPYC, Intel Xeon).", "relaxations with a learned potential, and not DFT (178 atoms): 8 s on one shared H100.", "r²SCAN relaxation and single point, in our DFT code, 2 runs (177 to 178 atoms): 375 to 494 s each on 8 vCPUs (AMD EPYC 9755).", "single points in HSE06, DD-PBE0, HISS, with the search for lower states, in our DFT code (178 atoms): 44 s on one H100.", "HSE06 relaxation and single point, in our DFT code (178 atoms): 25 s on one H100.", "r²SCAN force constants by finite differences, in our DFT code, 2 runs (177 to 178 atoms): 304 to 382 s each on 8 vCPUs (AMD EPYC 9755, Intel Xeon).", "the molecule F₂ in each method, with its modes, in our DFT code (2 atoms): 194 s on 8 vCPUs (AMD EPYC 9755).", "rough r²SCAN relaxations of a search, in our DFT code (177 atoms): 34 s on 8 vCPUs (AMD EPYC).", "r²SCAN relaxation and single point, in our DFT code (177 atoms): 12 s on one H200.", "single points in HSE06, DD-PBE0, HISS, with the search for lower states, in our DFT code (177 atoms): 42 s on one H200.", "HSE06 relaxation and single point, in our DFT code (177 atoms): 22 s on one H200.", "single points in r²SCAN, HSE06, DD-PBE0, HISS, with the search for lower states, in our DFT code (177 atoms): 136 s on one H200.", "single points in HSE06, with the search for lower states, in our DFT code (177 atoms): 42 s on one H200."]}